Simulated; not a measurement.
{"formula": "Ho2OSeF2", "space_group": "P6_3/m", "property": "phonon spectrum", "method": {"name": "harmonic phonons by finite displacements in r²SCAN", "program": "Our DFT code for the forces and phonopy 4.13 for the interpolation, with our own scripts for the force constants and sums", "known_error": "In our tests of r²SCAN on insulators without moments, the highest optical frequency at Γ, without any longitudinal shift, was typically 1.3% from the measured one (91 crystals) and the entropy at 298 K 1.2% (62), with nine in ten within about 6 and 4%, but one soft polar mode was 30% too low."}, "notes": ["The force constants are from frozen waves at 6 distinct wavevectors, on a superlattice that is at least 14 Å across.", "The LO–TO splitting is from Born charges and ε∞ found by perturbation theory in our DFT code with r²SCAN.", "The sums over the modes are given whether or not the crystal survives to each temperature, and leave out anharmonicity and thermal expansion.", "The sums also lack the part of the 4f electrons that are held in the core.", "An instability between the calculated wavevectors could be missed, as could a weak one to a uniform strain.", "The Debye temperature is that of a Debye spectrum with the same mean frequency, and can lie far from the usual one, which rests on the sound waves.", "The dispersion's lines are in the reciprocal axes of the conventional cell, and run from Γ up to the wave that doubles the primitive cell. A point with * is interpolated, which is least sure for the lowest branches, and can make a real mode imaginary. At ζ = 0 the longitudinal modes have their shift for that direction. Only the lowest and the highest modes are listed, and … stands for the rest.", "Our tests of these vibrations against measurement had no crystal with a partly filled 4f shell in the core.", "The remaining notes are on the crystal's structure and ground state.", "Ho is calculated as trivalent, with its 4f electrons held in the core, so their moment and levels are left out. Its PAW file is pslibrary's, regenerated with an added f projector that was set by agreement with VASP.", "The gap in r²SCAN is usually too narrow, but the 4f levels that are left out, above all Pr's and Tb's, can really lie inside a wide gap, and make the real one narrower still."], "structure": {"cell": {"a": 13.227, "c": 3.692}, "sites": [["Ho", "6h", 0.0553, 0.2886, 0.25], ["Ho", "6h", 0.1165, 0.6028, 0.25], ["O", "6h", 0.4265, 0.0143, 0.25], ["Se", "6h", 0.4872, 0.2809, 0.25], ["F", "6h", 0.0662, 0.752, 0.25], ["F", "6h", 0.207, 0.1057, 0.25]], "relaxed_in": "r²SCAN", "starting_structure": "a calculated one from the Materials Project"}, "values": {"has_imaginary_modes": false, "highest_frequency_cm-1": 555, "optical_frequencies_at_gamma_cm-1": [58, 62, 62, 71, 71, 72, 72, 74, 75, 75, 89, 89, 101, 103, 103, 103, 107, 107, 108, 110, 110, 118, 119, 119, 122, 122, 125, 128, 128, 133, 133, 134, 136, 139, 139, 149, 149, 160, 160, 163, 165, 166, 166, 169, 175, 178, 178, 179, 179, 192, 192, 208, 227, 227, 228, 232, 232, 239, 239, 243, 245, 245, 247, 247, 268, 268, 274, 274, 314, 314, 324, 324, 335, 339, 339, 346, 352, 352, 356, 356, 360, 361, 378, 378, 397, 397, 407, 427, 427, 428, 429, 437, 437, 458, 458, 459, 465, 465, 467, 497, 497, 513, 513, 517, 555], "frequencies_at_zone_boundary_cm-1": {"M": [32, 36, 39, 39, 53, 54, 56, 66, 75, 76, 78, 86, 89, 91, 91, 94, 96, 97, 100, 104, 105, 107, 107, 107, 109, 116, 123, 124, 126, 128, 129, 131, 134, 135, 136, 136, 141, 143, 149, 150, 162, 163, 163, 167, 168, 170, 171, 174, 174, 177, 180, 189, 190, 192, 211, 222, 227, 228, 232, 232, 240, 241, 244, 244, 247, 249, 267, 267, 270, 275, 299, 314, 316, 323, 336, 338, 339, 341, 348, 349, 352, 357, 359, 359, 360, 378, 379, 398, 400, 405, 427, 427, 428, 430, 430, 437, 458, 465, 466, 466, 475, 483, 492, 512, 513, 513, 547, 553], "L": [92, 92, 95, 95, 97, 97, 101, 101, 104, 104, 105, 105, 110, 110, 110, 110, 112, 112, 118, 118, 118, 118, 119, 119, 120, 120, 126, 126, 150, 150, 159, 159, 161, 161, 162, 162, 164, 164, 165, 165, 169, 169, 169, 169, 172, 172, 175, 175, 187, 187, 187, 187, 197, 197, 200, 200, 209, 209, 211, 211, 233, 233, 235, 235, 238, 238, 250, 250, 251, 251, 257, 257, 320, 320, 322, 322, 325, 325, 339, 339, 344, 344, 352, 352, 375, 375, 384, 384, 388, 388, 418, 418, 418, 418, 423, 423, 447, 447, 456, 456, 460, 460, 523, 523, 527, 527, 528, 528], "A": [94, 94, 94, 94, 98, 98, 102, 102, 102, 102, 103, 103, 110, 110, 110, 110, 115, 115, 117, 117, 117, 117, 122, 122, 122, 122, 123, 123, 150, 150, 159, 159, 159, 159, 162, 162, 165, 165, 165, 165, 168, 168, 172, 172, 173, 173, 173, 173, 186, 186, 186, 186, 197, 197, 202, 202, 209, 209, 209, 209, 236, 236, 237, 237, 237, 237, 250, 250, 250, 250, 256, 256, 322, 322, 322, 322, 324, 324, 339, 339, 339, 339, 358, 358, 379, 379, 384, 384, 384, 384, 418, 418, 418, 418, 422, 422, 452, 452, 456, 456, 456, 456, 522, 522, 528, 528, 528, 528]}, "dispersion_cm-1": {"(ζ, 0, 0)": {"ζ = 0": [0, 0, 0, 58, 62, 62, 71, 71, 72, 72, 74, 75, 75, 89, 89, 101, 103, 103, 103, 107, 107, 108, "…", 497, 513, 513, 517, 542, 555], "ζ = 1/4*": [18, 19, 32, 49, 53, 57, 61, 73, 74, 74, 78, 82, 86, 87, 91, "…", 512, 513, 515, 544, 555], "ζ = 1/2": [32, 36, 39, 39, 53, 54, 56, 66, 75, 76, 78, 86, 89, 91, 91, "…", 512, 513, 513, 547, 553]}, "(ζ, ζ, 0)": {"ζ = 0": [0, 0, 0, 58, 62, 62, 71, 71, 72, 72, 74, 75, 75, 89, 89, 101, 103, 103, 103, 107, 107, 108, "…", 497, 513, 513, 517, 542, 555], "ζ = 1/3*": [37, 37, 41, 41, 45, 46, 65, 74, 74, 80, 80, 81, 86, 86, 86, 91, 98, 98, 104, 104, 104, 108, 108, "…", 480, 494, 512, 512, 514, 550, 550], "ζ = 1/2": [32, 36, 39, 39, 53, 54, 56, 66, 75, 76, 78, 86, 89, 91, 91, "…", 512, 513, 513, 547, 553]}, "(0, 0, ζ)": {"ζ = 0": [0, 0, 0, 58, 62, 62, 71, 71, 72, 72, 74, 75, 75, 89, 89, 101, 103, 103, 103, 107, 107, 108, 110, 110, "…", 486, 497, 497, 513, 513, 517, 555], "ζ = 1/4": [58, 58, 76, 76, 76, 81, 81, 88, 89, 91, 91, 93, 100, 100, 101, 107, 107, 115, 120, 122, 122, 124, 124, "…", 470, 509, 513, 513, 520, 520, 527], "ζ = 1/2": [94, 94, 94, 94, 98, 98, 102, 102, 102, 102, 103, 103, 110, 110, 110, 110, 115, 115, 117, 117, 117, 117, 121, 121, 121, 121, 123, 123, 150, 150, 159, 159, 159, 159, 162, 162, 165, 165, 165, 165, 168, 168, 172, 172, "…", 422, 422, 452, 452, 456, 456, 456, 456, 522, 522, 528, 528, 528, 528]}}, "density_of_states": {"bin_width_cm-1": 40, "percent_of_modes": [1, 4, 16, 15, 15, 8, 7, 2, 9, 6, 5, 6, 3, 3]}, "mean_frequency_cm-1": 242, "mean_frequency_by_element_cm-1": {"Ho": 131, "O": 443, "Se": 152, "F": 298}, "debye_temperature_of_the_mean_frequency_K": 465, "widest_gap_cm-1": 10, "branch_groups": [{"branches": 90, "range_cm-1": [0, 407], "kinetic_energy_percent": {"Ho": 40, "F": 37, "Se": 20}}, {"branches": 18, "range_cm-1": [417, 555], "kinetic_energy_percent": {"O": 83, "F": 14}}], "zero_point_energy_meV_per_atom": 45.0, "vibrational_free_energy_meV_per_atom": {"50 K": 45, "100 K": 42, "200 K": 28, "298 K": 5, "600 K": -107, "1000 K": -314}, "vibrational_entropy_J_per_K_mol_atoms": {"50 K": 2.2, "100 K": 7.9, "200 K": 18.7, "298 K": 26.9, "600 K": 43.1, "1000 K": 55.6}, "isochoric_heat_capacity_J_per_K_mol_atoms": {"50 K": 5.0, "100 K": 11.9, "200 K": 19.0, "298 K": 21.8, "600 K": 24.1, "1000 K": 24.6}, "isochoric_specific_heat_at_298_K_J_per_g_K": 0.283, "mean_on_site_force_constant_N_per_m": {"Ho": 202, "O": 192, "Se": 117, "F": 107}, "rms_displacement_along_one_axis_at_298_K_Å": {"Ho": 0.067, "O": 0.073, "Se": 0.076, "F": 0.087}, "rms_displacement_along_one_axis_at_0_K_Å": {"Ho": 0.03, "O": 0.052, "Se": 0.039, "F": 0.058}, "rms_displacement_by_axis_at_298_K_Å": {"Ho": {"c": 0.064, "perpendicular to c": 0.069}, "O": {"c": 0.072, "perpendicular to c": 0.073}, "Se": {"c": 0.075, "perpendicular to c": 0.076}, "F": {"c": 0.085, "perpendicular to c": 0.087}}}, "ground_state": {"method": "r²SCAN", "program": "our DFT code", "energy_above_hull_meV_per_atom": 0, "magnetic_order_without_4f_moments": "none"}, "notes_on_the_results": {"notes": ["The optical frequencies at Γ are without the shift of the longitudinal modes, which takes none above the highest.", "The zone's boundary is listed only where a wave doubles the cell. The softest mode there has 74% of its kinetic energy on Ho and 16% on Se, and moves the atoms mostly perpendicular to c."]}, "run_times": {"this_property": ["Our DFT code, r²SCAN single point (36 atoms, 32 k-points): 49 s on 4 vCPUs (Intel Xeon).", "Our DFT code, r²SCAN single point, 133 runs: from 20 s (36 atoms, 32 k-points) to 6.5 min (144 atoms, 8 k-points) on 16 vCPUs, summing to 4.2 h.", "Our DFT code, r²SCAN DFPT permittivity and Born charges with their ground state (36 atoms, 24 k-points, 160-point k-mesh for the field's response in a reduced basis): 18 min on 16 vCPUs (Intel Xeon).", "phonopy, phonon spectrum and thermal properties from given force constants (36 atoms): 10 s on 4 vCPUs (AMD EPYC).", "phonopy, phonon density of states from given force constants (36 atoms): 4 s on 4 vCPUs (AMD EPYC).", "phonopy, phonon dispersion from given force constants (36 atoms): 2 s on 4 vCPUs (AMD EPYC).", "Together these used 72 vCPU-hours."]}}